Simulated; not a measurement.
{"series": "HCl splitting across the bonds of amorphous SiO₂ with one OH group to six Si", "what_changes": "the bond", "about": "These values are gathered from the members' own records, and the series may have further members that aren't given here. A pair of members is compared in the methods that have both. The methods disagree on it if two put it in opposite orders, each by more than any stated margin, and it's otherwise too close to tell if one is within that margin. Signs are counted likewise. A percentage is null where the mean size is within the margin. Agreement between methods doesn't show that they're right.", "quantities": [{"quantity": "the lowest top over the free gas, in eV", "methods_and_checks": ["Plane-wave PAW DFT in VASP 6.6.1, at Γ, in periodic amorphous cells with no surface, which a learned potential quenched or annealed and DFT relaxed. The learned potential PET-MAD searched the bonds, and r²SCAN+rVV10 repeated a few. The other methods are single points at its structures. A molecule H–Y splits across a bond M–X, to give M–Y and X–H. It reacts, with no second one to help it, and energies have no zero-point term. A top is a path's highest saddle, and its barrier counts from the lowest minimum found before it, inside the film. A lowest value is among the few bonds that DFT repeated, and a typical one is a mean over about three near the potential's median. Energies over the free gas include the strain of making room in a cell of fixed volume, which a surface would spare, and which can outweigh the bonds' own energies in a dense film or for a large molecule. At a metal, Y usually ends among several cations, of which M is only one and needn't be the nearest, so a film's different bonds can give much the same products. In a silicate X may have no second Si, so that the reaction there cuts no bridge between two Si. These reactions missed our thin check against measurements: the lowest energies of reaction were about 1.1 eV (530%) too low, the measured ones lay between our lowest and typical ones, and one of three orders was wrong. In small molecules all four functionals put such tops about 0.2 eV (15%) under CCSD(T)'s, so their agreement doesn't bound the error. A typical value is also unsure by about 0.2 eV (11 to 27%), from the choice of bonds. In films with a metal, a harder search moved values by up to 0.4 eV (about half their size), and a large molecule's typical ones by far more."], "members": [{"member": "Si–O", "note": "The path's stretches weren't all joined by saddles' own descents, so it may have a further hump.", "r²SCAN+rVV10": 0.63, "r²SCAN": 0.89, "rev-vdW-DF2": 0.59, "PBE0-D3(BJ)": 0.68}, {"member": "Si–OH", "r²SCAN+rVV10": 0.59, "r²SCAN": 0.88, "rev-vdW-DF2": 0.62, "PBE0-D3(BJ)": 0.67}], "agreement": {"margin": 0.1, "all methods": {"on_each_member's_sign": {"agree": 2, "disagree": 0}, "on_each_pair's_order": {"agree": 0, "disagree": 0, "too_close_to_tell": 1}}, "r²SCAN against r²SCAN+rVV10": {"on_each_member's_sign": {"agree": 2, "disagree": 0}, "on_each_pair's_order": {"agree": 0, "disagree": 0, "too_close_to_tell": 1}, "mean_difference": 0.275, "mean_absolute_difference_as_percent_of_the_mean_size": 45.1, "mean_absolute_difference_in_changes_between_members_as_percent_of_their_mean_size": null}, "rev-vdW-DF2 against r²SCAN+rVV10": {"on_each_member's_sign": {"agree": 2, "disagree": 0}, "on_each_pair's_order": {"agree": 0, "disagree": 0, "too_close_to_tell": 1}, "mean_difference": -0.005, "mean_absolute_difference_as_percent_of_the_mean_size": 5.7, "mean_absolute_difference_in_changes_between_members_as_percent_of_their_mean_size": null}, "PBE0-D3(BJ) against r²SCAN+rVV10": {"on_each_member's_sign": {"agree": 2, "disagree": 0}, "on_each_pair's_order": {"agree": 0, "disagree": 0, "too_close_to_tell": 1}, "mean_difference": 0.065, "mean_absolute_difference_as_percent_of_the_mean_size": 10.7, "mean_absolute_difference_in_changes_between_members_as_percent_of_their_mean_size": null}}}, {"quantity": "the barrier at the bond with the lowest top, in eV", "methods_and_checks": ["Plane-wave PAW DFT in VASP 6.6.1, at Γ, in periodic amorphous cells with no surface, which a learned potential quenched or annealed and DFT relaxed. The learned potential PET-MAD searched the bonds, and r²SCAN+rVV10 repeated a few. The other methods are single points at its structures. A molecule H–Y splits across a bond M–X, to give M–Y and X–H. It reacts, with no second one to help it, and energies have no zero-point term. A top is a path's highest saddle, and its barrier counts from the lowest minimum found before it, inside the film. A lowest value is among the few bonds that DFT repeated, and a typical one is a mean over about three near the potential's median. Energies over the free gas include the strain of making room in a cell of fixed volume, which a surface would spare, and which can outweigh the bonds' own energies in a dense film or for a large molecule. At a metal, Y usually ends among several cations, of which M is only one and needn't be the nearest, so a film's different bonds can give much the same products. In a silicate X may have no second Si, so that the reaction there cuts no bridge between two Si. These reactions missed our thin check against measurements: the lowest energies of reaction were about 1.1 eV (530%) too low, the measured ones lay between our lowest and typical ones, and one of three orders was wrong. In small molecules all four functionals put such tops about 0.2 eV (15%) under CCSD(T)'s, so their agreement doesn't bound the error. A typical value is also unsure by about 0.2 eV (11 to 27%), from the choice of bonds. In films with a metal, a harder search moved values by up to 0.4 eV (about half their size), and a large molecule's typical ones by far more."], "members": [{"member": "Si–O", "note": "The path's stretches weren't all joined by saddles' own descents, so it may have a further hump.", "r²SCAN+rVV10": 1.06, "r²SCAN": 1.08, "rev-vdW-DF2": 1.05, "PBE0-D3(BJ)": 1.11}, {"member": "Si–OH", "r²SCAN+rVV10": 0.91, "r²SCAN": 0.92, "rev-vdW-DF2": 0.87, "PBE0-D3(BJ)": 0.93}], "agreement": {"margin": 0.1, "all methods": {"on_each_member's_sign": {"agree": 2, "disagree": 0}, "on_each_pair's_order": {"agree": 1, "disagree": 0}}, "r²SCAN against r²SCAN+rVV10": {"on_each_member's_sign": {"agree": 2, "disagree": 0}, "on_each_pair's_order": {"agree": 1, "disagree": 0}, "mean_difference": 0.015, "mean_absolute_difference_as_percent_of_the_mean_size": 1.5, "mean_absolute_difference_in_changes_between_members_as_percent_of_their_mean_size": 6.7}, "rev-vdW-DF2 against r²SCAN+rVV10": {"on_each_member's_sign": {"agree": 2, "disagree": 0}, "on_each_pair's_order": {"agree": 1, "disagree": 0}, "mean_difference": -0.025, "mean_absolute_difference_as_percent_of_the_mean_size": 2.5, "mean_absolute_difference_in_changes_between_members_as_percent_of_their_mean_size": 20.0}, "PBE0-D3(BJ) against r²SCAN+rVV10": {"on_each_member's_sign": {"agree": 2, "disagree": 0}, "on_each_pair's_order": {"agree": 1, "disagree": 0}, "mean_difference": 0.035, "mean_absolute_difference_as_percent_of_the_mean_size": 3.6, "mean_absolute_difference_in_changes_between_members_as_percent_of_their_mean_size": 20.0}}}, {"quantity": "the lowest energy of reaction, in eV", "methods_and_checks": ["Plane-wave PAW DFT in VASP 6.6.1, at Γ, in periodic amorphous cells with no surface, which a learned potential quenched or annealed and DFT relaxed. The learned potential PET-MAD searched the bonds, and r²SCAN+rVV10 repeated a few. The other methods are single points at its structures. A molecule H–Y splits across a bond M–X, to give M–Y and X–H. It reacts, with no second one to help it, and energies have no zero-point term. A top is a path's highest saddle, and its barrier counts from the lowest minimum found before it, inside the film. A lowest value is among the few bonds that DFT repeated, and a typical one is a mean over about three near the potential's median. Energies over the free gas include the strain of making room in a cell of fixed volume, which a surface would spare, and which can outweigh the bonds' own energies in a dense film or for a large molecule. At a metal, Y usually ends among several cations, of which M is only one and needn't be the nearest, so a film's different bonds can give much the same products. In a silicate X may have no second Si, so that the reaction there cuts no bridge between two Si. These reactions missed our thin check against measurements: the lowest energies of reaction were about 1.1 eV (530%) too low, the measured ones lay between our lowest and typical ones, and one of three orders was wrong. In small molecules all four functionals put such tops about 0.2 eV (15%) under CCSD(T)'s, so their agreement doesn't bound the error. A typical value is also unsure by about 0.2 eV (11 to 27%), from the choice of bonds. In films with a metal, a harder search moved values by up to 0.4 eV (about half their size), and a large molecule's typical ones by far more."], "members": [{"member": "Si–O", "r²SCAN+rVV10": -0.24, "r²SCAN": 0.03, "rev-vdW-DF2": -0.28, "PBE0-D3(BJ)": -0.21}, {"member": "Si–OH", "r²SCAN+rVV10": 0.14, "r²SCAN": 0.21, "rev-vdW-DF2": 0.11, "PBE0-D3(BJ)": 0.06}], "agreement": {"margin": 0.1, "all methods": {"on_each_member's_sign": {"agree": 0, "disagree": 0, "too_close_to_tell": 2}, "on_each_pair's_order": {"agree": 1, "disagree": 0}}, "r²SCAN against r²SCAN+rVV10": {"on_each_member's_sign": {"agree": 1, "disagree": 0, "too_close_to_tell": 1}, "on_each_pair's_order": {"agree": 1, "disagree": 0}, "mean_difference": 0.17, "mean_absolute_difference_as_percent_of_the_mean_size": 89.5, "mean_absolute_difference_in_changes_between_members_as_percent_of_their_mean_size": 52.6}, "rev-vdW-DF2 against r²SCAN+rVV10": {"on_each_member's_sign": {"agree": 2, "disagree": 0}, "on_each_pair's_order": {"agree": 1, "disagree": 0}, "mean_difference": -0.035, "mean_absolute_difference_as_percent_of_the_mean_size": 18.4, "mean_absolute_difference_in_changes_between_members_as_percent_of_their_mean_size": 2.6}, "PBE0-D3(BJ) against r²SCAN+rVV10": {"on_each_member's_sign": {"agree": 1, "disagree": 0, "too_close_to_tell": 1}, "on_each_pair's_order": {"agree": 1, "disagree": 0}, "mean_difference": -0.025, "mean_absolute_difference_as_percent_of_the_mean_size": 28.9, "mean_absolute_difference_in_changes_between_members_as_percent_of_their_mean_size": 28.9}}}, {"quantity": "a typical top over the free gas, in eV", "methods_and_checks": ["Plane-wave PAW DFT in VASP 6.6.1, at Γ, in periodic amorphous cells with no surface, which a learned potential quenched or annealed and DFT relaxed. The learned potential PET-MAD searched the bonds, and r²SCAN+rVV10 repeated a few. The other methods are single points at its structures. A molecule H–Y splits across a bond M–X, to give M–Y and X–H. It reacts, with no second one to help it, and energies have no zero-point term. A top is a path's highest saddle, and its barrier counts from the lowest minimum found before it, inside the film. A lowest value is among the few bonds that DFT repeated, and a typical one is a mean over about three near the potential's median. Energies over the free gas include the strain of making room in a cell of fixed volume, which a surface would spare, and which can outweigh the bonds' own energies in a dense film or for a large molecule. At a metal, Y usually ends among several cations, of which M is only one and needn't be the nearest, so a film's different bonds can give much the same products. In a silicate X may have no second Si, so that the reaction there cuts no bridge between two Si. These reactions missed our thin check against measurements: the lowest energies of reaction were about 1.1 eV (530%) too low, the measured ones lay between our lowest and typical ones, and one of three orders was wrong. In small molecules all four functionals put such tops about 0.2 eV (15%) under CCSD(T)'s, so their agreement doesn't bound the error. A typical value is also unsure by about 0.2 eV (11 to 27%), from the choice of bonds. In films with a metal, a harder search moved values by up to 0.4 eV (about half their size), and a large molecule's typical ones by far more."], "members": [{"member": "Si–O", "note": "It's over 3 bonds. M and X stay bonded at 1 of them. A doubt at one of them: With the gas taken from the path's start, the film relaxes to a form 0.18 eV over its first, so energies over the bare film may be too high by as much, and the barrier off by as much.", "r²SCAN+rVV10": 1.61, "r²SCAN": 1.91, "rev-vdW-DF2": 1.65, "PBE0-D3(BJ)": 1.7}, {"member": "Si–OH", "note": "It's over 3 bonds.", "r²SCAN+rVV10": 0.94, "r²SCAN": 1.22, "rev-vdW-DF2": 0.94, "PBE0-D3(BJ)": 0.98}], "agreement": {"margin": 0.1, "all methods": {"on_each_member's_sign": {"agree": 2, "disagree": 0}, "on_each_pair's_order": {"agree": 1, "disagree": 0}}, "r²SCAN against r²SCAN+rVV10": {"on_each_member's_sign": {"agree": 2, "disagree": 0}, "on_each_pair's_order": {"agree": 1, "disagree": 0}, "mean_difference": 0.29, "mean_absolute_difference_as_percent_of_the_mean_size": 22.7, "mean_absolute_difference_in_changes_between_members_as_percent_of_their_mean_size": 3.0}, "rev-vdW-DF2 against r²SCAN+rVV10": {"on_each_member's_sign": {"agree": 2, "disagree": 0}, "on_each_pair's_order": {"agree": 1, "disagree": 0}, "mean_difference": 0.02, "mean_absolute_difference_as_percent_of_the_mean_size": 1.6, "mean_absolute_difference_in_changes_between_members_as_percent_of_their_mean_size": 6.0}, "PBE0-D3(BJ) against r²SCAN+rVV10": {"on_each_member's_sign": {"agree": 2, "disagree": 0}, "on_each_pair's_order": {"agree": 1, "disagree": 0}, "mean_difference": 0.065, "mean_absolute_difference_as_percent_of_the_mean_size": 5.1, "mean_absolute_difference_in_changes_between_members_as_percent_of_their_mean_size": 7.5}}}, {"quantity": "a typical barrier, in eV", "methods_and_checks": ["Plane-wave PAW DFT in VASP 6.6.1, at Γ, in periodic amorphous cells with no surface, which a learned potential quenched or annealed and DFT relaxed. The learned potential PET-MAD searched the bonds, and r²SCAN+rVV10 repeated a few. The other methods are single points at its structures. A molecule H–Y splits across a bond M–X, to give M–Y and X–H. It reacts, with no second one to help it, and energies have no zero-point term. A top is a path's highest saddle, and its barrier counts from the lowest minimum found before it, inside the film. A lowest value is among the few bonds that DFT repeated, and a typical one is a mean over about three near the potential's median. Energies over the free gas include the strain of making room in a cell of fixed volume, which a surface would spare, and which can outweigh the bonds' own energies in a dense film or for a large molecule. At a metal, Y usually ends among several cations, of which M is only one and needn't be the nearest, so a film's different bonds can give much the same products. In a silicate X may have no second Si, so that the reaction there cuts no bridge between two Si. These reactions missed our thin check against measurements: the lowest energies of reaction were about 1.1 eV (530%) too low, the measured ones lay between our lowest and typical ones, and one of three orders was wrong. In small molecules all four functionals put such tops about 0.2 eV (15%) under CCSD(T)'s, so their agreement doesn't bound the error. A typical value is also unsure by about 0.2 eV (11 to 27%), from the choice of bonds. In films with a metal, a harder search moved values by up to 0.4 eV (about half their size), and a large molecule's typical ones by far more."], "members": [{"member": "Si–O", "note": "It's over 3 bonds. M and X stay bonded at 1 of them. A doubt at one of them: With the gas taken from the path's start, the film relaxes to a form 0.18 eV over its first, so energies over the bare film may be too high by as much, and the barrier off by as much.", "r²SCAN+rVV10": 1.8, "r²SCAN": 1.85, "rev-vdW-DF2": 1.8, "PBE0-D3(BJ)": 1.86}, {"member": "Si–OH", "note": "It's over 3 bonds.", "r²SCAN+rVV10": 1.29, "r²SCAN": 1.31, "rev-vdW-DF2": 1.24, "PBE0-D3(BJ)": 1.3}], "agreement": {"margin": 0.1, "all methods": {"on_each_member's_sign": {"agree": 2, "disagree": 0}, "on_each_pair's_order": {"agree": 1, "disagree": 0}}, "r²SCAN against r²SCAN+rVV10": {"on_each_member's_sign": {"agree": 2, "disagree": 0}, "on_each_pair's_order": {"agree": 1, "disagree": 0}, "mean_difference": 0.035, "mean_absolute_difference_as_percent_of_the_mean_size": 2.3, "mean_absolute_difference_in_changes_between_members_as_percent_of_their_mean_size": 5.9}, "rev-vdW-DF2 against r²SCAN+rVV10": {"on_each_member's_sign": {"agree": 2, "disagree": 0}, "on_each_pair's_order": {"agree": 1, "disagree": 0}, "mean_difference": -0.025, "mean_absolute_difference_as_percent_of_the_mean_size": 1.6, "mean_absolute_difference_in_changes_between_members_as_percent_of_their_mean_size": 9.8}, "PBE0-D3(BJ) against r²SCAN+rVV10": {"on_each_member's_sign": {"agree": 2, "disagree": 0}, "on_each_pair's_order": {"agree": 1, "disagree": 0}, "mean_difference": 0.035, "mean_absolute_difference_as_percent_of_the_mean_size": 2.3, "mean_absolute_difference_in_changes_between_members_as_percent_of_their_mean_size": 9.8}}}, {"quantity": "a typical energy of reaction, in eV", "methods_and_checks": ["Plane-wave PAW DFT in VASP 6.6.1, at Γ, in periodic amorphous cells with no surface, which a learned potential quenched or annealed and DFT relaxed. The learned potential PET-MAD searched the bonds, and r²SCAN+rVV10 repeated a few. The other methods are single points at its structures. A molecule H–Y splits across a bond M–X, to give M–Y and X–H. It reacts, with no second one to help it, and energies have no zero-point term. A top is a path's highest saddle, and its barrier counts from the lowest minimum found before it, inside the film. A lowest value is among the few bonds that DFT repeated, and a typical one is a mean over about three near the potential's median. Energies over the free gas include the strain of making room in a cell of fixed volume, which a surface would spare, and which can outweigh the bonds' own energies in a dense film or for a large molecule. At a metal, Y usually ends among several cations, of which M is only one and needn't be the nearest, so a film's different bonds can give much the same products. In a silicate X may have no second Si, so that the reaction there cuts no bridge between two Si. These reactions missed our thin check against measurements: the lowest energies of reaction were about 1.1 eV (530%) too low, the measured ones lay between our lowest and typical ones, and one of three orders was wrong. In small molecules all four functionals put such tops about 0.2 eV (15%) under CCSD(T)'s, so their agreement doesn't bound the error. A typical value is also unsure by about 0.2 eV (11 to 27%), from the choice of bonds. In films with a metal, a harder search moved values by up to 0.4 eV (about half their size), and a large molecule's typical ones by far more."], "members": [{"member": "Si–O", "note": "It's over 3 bonds. M and X stay bonded at 1 of them. A doubt at one of them: With the gas taken from the path's start, the film relaxes to a form 0.18 eV over its first, so energies over the bare film may be too high by as much, and the barrier off by as much.", "r²SCAN+rVV10": 0.68, "r²SCAN": 0.99, "rev-vdW-DF2": 0.66, "PBE0-D3(BJ)": 0.75}, {"member": "Si–OH", "note": "It's over 3 bonds.", "r²SCAN+rVV10": 0.33, "r²SCAN": 0.41, "rev-vdW-DF2": 0.31, "PBE0-D3(BJ)": 0.25}], "agreement": {"margin": 0.1, "all methods": {"on_each_member's_sign": {"agree": 2, "disagree": 0}, "on_each_pair's_order": {"agree": 1, "disagree": 0}}, "r²SCAN against r²SCAN+rVV10": {"on_each_member's_sign": {"agree": 2, "disagree": 0}, "on_each_pair's_order": {"agree": 1, "disagree": 0}, "mean_difference": 0.195, "mean_absolute_difference_as_percent_of_the_mean_size": 38.6, "mean_absolute_difference_in_changes_between_members_as_percent_of_their_mean_size": 65.7}, "rev-vdW-DF2 against r²SCAN+rVV10": {"on_each_member's_sign": {"agree": 2, "disagree": 0}, "on_each_pair's_order": {"agree": 1, "disagree": 0}, "mean_difference": -0.02, "mean_absolute_difference_as_percent_of_the_mean_size": 4.0, "mean_absolute_difference_in_changes_between_members_as_percent_of_their_mean_size": 0.0}, "PBE0-D3(BJ) against r²SCAN+rVV10": {"on_each_member's_sign": {"agree": 2, "disagree": 0}, "on_each_pair's_order": {"agree": 1, "disagree": 0}, "mean_difference": -0.005, "mean_absolute_difference_as_percent_of_the_mean_size": 14.9, "mean_absolute_difference_in_changes_between_members_as_percent_of_their_mean_size": 42.9}}}]}